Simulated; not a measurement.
{"formula": "Ca3Ag8Zn3", "space_group": "Immm", "property": "Bader charges", "method": {"name": "r²SCAN, with Bader's analysis of the density", "program": "our DFT code", "known_error": "In our tests on over 100 crystals, our DFT code's and VASP's mean charges of an element differed by 0.01 e in the median, and by about 0.3 e at most, in perchlorates, where our DFT code's match a calculation with all the electrons."}, "notes": ["A Bader charge is not an oxidation state: in a salt it's usually smaller, and in an alloy it also counts how the atoms share the space.", "Our own script averages the atoms' charges, and gives any maximum of the density on a bond between two like atoms of a non-metal or metalloid to those atoms.", "Electrons between the atoms, as in an electride, count as an atom's unless the density has a maximum there."], "structure": {"cell": {"a": 4.55, "b": 9.626, "c": 13.15}, "sites": [["Ca", "2a", 0, 0, 0], ["Ca", "4i", 0, 0, 0.3047], ["Ag", "8l", 0, 0.287, 0.1173], ["Ag", "8l", 0, 0.356, 0.3261], ["Zn", "2d", 0.5, 0, 0.5], ["Zn", "4h", 0, 0.2115, 0.5]], "relaxed_in": "r²SCAN", "starting_structure": "a calculated one from the Alexandria database"}, "values": {"mean_charges_e": {"Ca": 1.43, "Ag": -0.54, "Zn": 0.01}, "mean_basin_volumes_Å3": {"Ca": 14.8, "Ag": 23.8, "Zn": 17.8}}, "ground_state": {"method": "r²SCAN", "program": "our DFT code", "energy_above_hull_meV_per_atom": 40, "magnetic_order": "none"}, "run_times": {"this_property": ["Our DFT code, r²SCAN single point with Bader charges (14 atoms, 324 k-points): 15 s on 16 vCPUs (AMD EPYC)."]}}